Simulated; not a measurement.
{"formula": "La2MgNiO6", "space_group": "R-3", "property": "band gap", "method": {"name": "HSE06, without phonons or spin–orbit coupling, but for the values that name the coupling", "program": "dft", "known_error": "In our tests on eight compounds of Cr, Fe, Co or Ni without moments, HSE06's gap was always wider than the measured one, by 0.5 to 2.3 eV, about as much as it lay above plain r²SCAN's."}, "notes": ["If this gap lies between the filled and the empty d levels of Ni, HSE06 may overstate it, since in pyrite it sets such levels over 1 eV farther apart than GW does (Zhang and Jiang, 2021, Front. Chem. 9, 747972).", "Coordinates of k are in the reciprocal axes of the conventional cell."], "structure": {"cell": {"a": 5.476, "c": 13.177}, "sites": [["La", "6c", 0, 0, 0.2508], ["Mg", "3a", 0, 0, 0], ["Ni", "3b", 0, 0, 0.5], ["O", "18f", 0.0152, 0.4569, 0.2475]], "relaxed_in": "r²SCAN+U (U = 2.4 eV on Ni)", "starting_structure": "a calculated one from the Materials Project"}, "values": {"band_gap_eV": 2.67, "gap_type": "indirect", "valence_top_at": "Γ", "conduction_bottom_at": "zone-boundary point k = (0, 0.5, 1)", "least_direct_gap_eV": 2.93, "least_direct_gap_at": "zone-boundary point k = (0, 0.5, 1)", "band_gap_with_spin_orbit_eV": 2.66}, "ground_state": {"method": "r²SCAN+U", "program": "dft", "energy_above_hull_meV_per_atom": 0, "band_gap_eV": 1.65, "magnetic_order": "none"}, "notes_on_the_results": {"notes": ["The gap with spin–orbit coupling is HSE06's, less the 0.01 eV that the coupling takes from the gap in r²SCAN on this structure."]}, "run_times": {"this_property": ["HSE06 single point with band energies (10 atoms, 98 k-points, bands at 2 k-points): 17 s on 16 vCPUs (AMD EPYC).", "r²SCAN single point, 2 runs (10 atoms): 6 s (98 k-points) and 12 s (7×7×7 k-mesh) on 4 vCPUs (AMD EPYC).", "r²SCAN single point with band energies, 2 runs (10 atoms, 98 k-points): 9 s (bands at 10 k-points) and 10 s (bands at 91 k-points) on 4 vCPUs (AMD EPYC).", "r²SCAN+SOC single point with band energies (10 atoms, 98 k-points, with a search for the band edges over many further k-points): 9 s on 16 vCPUs (AMD EPYC).", "Together these used 9.4 vCPU-minutes.", "Of these, the runs added for a hybrid functional (methods run: HSE06) used 4.5 vCPU-minutes.", "Of these, the runs added for a study of the band edges with spin–orbit coupling (methods run: r²SCAN, r²SCAN+SOC) used 4.9 vCPU-minutes.", "A calculation may also rest on runs that weren't added for it."]}}